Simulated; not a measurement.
{"formula": "SnO", "space_group": "Pca2_1", "property": "piezoelectric response", "method": {"name": "r²SCAN+rVV10, from the Berry phases and stresses of strained cells, the Born charges and the vibrations at Γ, at 0 K, with the response to a field in r²SCAN", "program": "dft", "known_error": "In our tests of r²SCAN on three crystals like wurtzite, d₃₃ was 2 to 20% from the measured one, and a soft crystal's coefficients, or those whose electrons' and atoms' parts largely cancel, can be much further off."}, "notes": ["The coefficients are the independent ones of one domain, in Voigt's notation, with x along a and y in the plane of a and b. e is for a held strain, and d for a free crystal. Both change sign in the inverted crystal.", "The values leave out spin–orbit coupling.", "The remaining notes are on the crystal's structure and ground state.", "The gap in r²SCAN+rVV10 is typically 20 to 30% too narrow, by our tests."], "caution": "The crystal's structure or ground state is in some doubt; see the notes after the results.", "values": {"largest_longitudinal_e_C_per_m2": 0.89, "largest_longitudinal_d_pC_per_N": 22.0, "largest_shear_d_pC_per_N": 29.2, "size_of_hydrostatic_d_pC_per_N": 9.8, "largest_longitudinal_g_mV_m_per_N": 162, "largest_thickness_coupling_k2_percent": 12.2, "largest_shear_thickness_coupling_k2_percent": 7.9, "largest_clamped_film_e31f_C_per_m2": 0.46, "largest_harvesting_figure_GPa": 1.9, "e_C_per_m2": {"e15": -0.05, "e24": -0.04, "e31": 0.15, "e32": -0.15, "e33": 0.89}, "d_pC_per_N": {"d15": -1.6, "d24": -2.9, "d31": 3.0, "d32": -15.2, "d33": 22.0}, "elastic_constants_GPa": {"C11": 55.6, "C12": 4.9, "C13": 2.4, "C22": 31.9, "C23": 14.4, "C33": 49.9, "C44": 15.0, "C55": 31.9, "C66": 9.6}}, "structure": {"cell": {"a": 5.343, "b": 5.617, "c": 5.07}, "sites": [["Sn", "4a", 0.0211, 0.2296, 0], ["O", "4a", 0.1267, 0.1008, 0.3729]], "relaxed_in": "r²SCAN+rVV10", "starting_structure": "a calculated one from the Alexandria database"}, "ground_state": {"method": "r²SCAN+rVV10", "program": "dft", "energy_above_hull_meV_per_atom": 59, "magnetic_order": "none"}, "notes_on_the_results": {"notes": ["The longitudinal e is largest in size along c, at +0.89 C/m². Of that, −0.99 comes from the electrons with the atoms held, and +1.88 from the atoms' shifts.", "A plate's most nearly longitudinal thickness vibration has a coupling k² of up to 12.2%, with the plate's normal along c. Along it, the static permittivity with the cell held is 12.8, and the stiffness against stretching is 50 GPa. A shear thickness vibration's k² is up to 7.9%, with the normal along (x, y, z) = (0.00, 0.64, 0.77). Its motion is along (x, y, z) = (0.00, 0.87, −0.50), with an e of 0.34 C/m² in size and a stiffness at zero field of 12.8 GPa. The static permittivity along that normal is 11.6.", "In a film that its substrate holds in the plane, the transverse coefficient e₃₁,f, which is the charge on its faces for a stretch in the plane, is up to 0.46 C/m² in size, with the film's normal along (x, y, z) = (0.73, 0.27, 0.63). With that normal, e₃₁,f is +0.46 C/m² for a stretch along (x, y, z) = (−0.64, −0.05, 0.77), against −0.14 for one across that. Of the +0.46, −0.53 comes from the electrons with the atoms held, and +0.99 from the atoms' shifts. The harvesting figure e₃₁,f²/ε is up to 1.9 GPa, with the normal along (x, y, z) = (0.71, 0.36, 0.60), where e₃₁,f is 0.45 C/m² in size and the film's relative permittivity is 12.4.", "In size, the largest longitudinal d is 22.0 pC/N, along c. The largest voltage coefficient g of a plate with electrodes on its faces, which is d over the free crystal's permittivity, both along its normal, is 162 mV m/N, along c. The largest shear coefficient of any cut is 29.2 pC/N in size, with the field along (x, y, z) = (0.00, 0.57, 0.82), and the shear in a plane that contains the field. The hydrostatic coefficient, which is the polarisation that an equal pressure on all sides gives, is 9.8 pC/N in size. For a field along the polar axis, in whichever sense gives the larger result, the least of the three principal strain coefficients is −15.2 pC/N.", "The remaining notes are on the crystal's structure and ground state.", "Another structure of this formula, a measured one (COD 1100021) in space group P4/nmm, lies 20 meV per atom below the crystal."]}, "run_times": {"this_property": ["r²SCAN+rVV10 finite-difference Γ-point phonons with their ground state (8 atoms, 96 k-points): 63 s on 16 vCPUs (Intel Xeon).", "r²SCAN DFPT permittivity and Born charges with their ground state (8 atoms, 96 k-points, further k-points of its own for the field's response): 16 s on 16 vCPUs (Intel Xeon).", "r²SCAN+rVV10 single point with Berry-phase polarisation, 7 runs (8 atoms, 5×5×5 k-mesh): 15 to 18 s each on 4 vCPUs (Intel Xeon), summing to 2.0 min.", "Together these used 29 vCPU-minutes."]}}